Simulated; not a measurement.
{"formula": "InCmSe2", "space_group": "R-3m", "property": "band gap", "method": {"name": "HSE06, without phonons or spin–orbit coupling, but for the values that name the coupling", "program": "dft", "known_error": "We have no test on such magnets, and in our tests on four magnetic dioxides of actinides HSE06 missed the measured gap by 0.3 eV on average."}, "notes": ["Whether the gap is direct is judged in the zone of the magnetic cell, which is twice as large as the crystal's primitive cell and folds its bands.", "That is with the moments along c, and is only an estimate, since a magnet's band edges may be other states in the two methods.", "The remaining notes are on the crystal's structure and ground state.", "Nearly all the compounds of Cm from which the hull is built are copies of like elements' compounds, so a missing competing phase is likelier than usual.", "r²SCAN+rVV10 can choose the wrong magnetic order, or give one to a crystal that really has none."], "caution": "The crystal's structure or ground state is in some doubt; see the notes after the results.", "structure": {"cell": {"a": 4.186, "c": 23.036}, "sites": [["In", "3a", 0, 0, 0], ["Cm", "3b", 0, 0, 0.5], ["Se", "6c", 0, 0, 0.2377]], "relaxed_in": "r²SCAN+rVV10", "starting_structure": "a guess, made by putting other elements into another crystal's structure, with its cell estimated from like compounds, by learned potentials and a fit to DFT's volumes"}, "values": {"band_gap_eV": 1.24, "gap_type": "direct", "least_direct_gap_eV": 1.24, "band_gap_with_spin_orbit_eV": 1.19}, "ground_state": {"method": "r²SCAN+rVV10", "program": "dft", "energy_above_hull_meV_per_atom": 69, "band_gap_eV": 0.97, "band_gap_with_spin_orbit_eV": 0.92, "magnetic_order": "antiferromagnetic"}, "notes_on_the_results": {"notes": ["The gap with spin–orbit coupling is HSE06's, less the 0.05 eV that the coupling takes from the gap in r²SCAN+rVV10 on this structure.", "The remaining notes are on the crystal's structure and ground state.", "In rougher runs, whose k-points may differ, another magnetic order lies only 1.6 meV per Cm above the one that is given, and has a gap in r²SCAN+rVV10 that is about 0.5 eV wider."]}, "run_times": {"this_property": ["HSE06 single point with band energies (8 atoms, 36 k-points, bands at 5 k-points, spin-polarised): 3.0 min on 16 vCPUs (Intel Xeon).", "PBEsol+U single point (8 atoms, 12 k-points, spin-polarised): 9 s on 4 vCPUs (Intel Xeon).", "HSE06 single point (8 atoms, 36 k-points, spin-polarised): 97 s on 16 vCPUs (Intel Xeon).", "Together these used 74 vCPU-minutes."]}}